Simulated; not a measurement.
{"formula": "Ba2AuNpS5", "space_group": "Cmc2_1", "property": "Mössbauer parameters", "of": {"nucleus": "197Au"}, "method": {"name": "r²SCAN+rVV10", "program": "dft", "known_error": "Those of linear gold(I) were 11 to 38% too small, and those of square-planar gold(III) up to 1.9 mm/s off, most of all where the measured one is near zero. These runs use the DFT code's usual PAW data, as the ground state did."}, "notes": ["The hyperfine field rests on the calculated magnetic order, leaves out its orbital and dipolar parts, which can be as large, and isn't given as a value. It has hardly been tested at this nucleus, and may be several times off.", "Spin–orbit coupling is left out, which can move the gradients at and beside Au and Np. In our tests it moved some heavy elements' by next to nothing, and Bi's in Bi₂Se₃ by over half.", "The gradients are those of the magnetic state, whose order, uneven filling of the orbitals or slight distortion can give a site a gradient or an asymmetry that the structure's symmetry forbids.", "Where the asymmetry is near 1, the signs and Vzz's axis say little.", "A range runs over a site's atoms, which the magnetic state makes differ.", "The remaining notes are on the crystal's structure and ground state.", "A partly filled 5f shell has several states in r²SCAN, and a calculation can end in one that is up to 0.1 eV per atom above the lowest, with another gap and another ranking of the magnetic orders.", "The ground state's moments on neptunium are the spins alone, without the orbital moments that spin–orbit coupling brings. The real moments on neptunium, and their order, may be quite different, or they may vanish.", "r²SCAN puts the filled 5f levels of neptunium too high and the empty ones too low, which can close a gap, and then makes its magnetic order unreliable.", "r²SCAN+rVV10 can give a metal moments that are too large, or that the real one lacks, and can choose the wrong order."], "caution": "The crystal's structure or ground state is in some doubt; see the notes after the results.", "values": {"sites": {"Au": {"isomer_shift_mm_per_s": null, "quadrupole_splitting_mm_per_s": {"from": 2.64, "to": 2.81}, "Vzz_1e21_V_per_m2": {"from": 22.0, "to": 23.5}, "asymmetry": 0.91, "contact_hyperfine_field_T": null}}}, "structure": {"cell": {"a": 4.079, "b": 17.923, "c": 12.71}, "sites": [["Ba", "4a", 0, 0.1179, 0], ["Ba", "4a", 0, 0.1233, 0.369], ["Au", "4a", 0, 0.4552, 0.2532], ["Np", "4a", 0, 0.1971, 0.6781], ["S", "4a", 0, 0.0499, 0.6499], ["S", "4a", 0, 0.297, 0.0379], ["S", "4a", 0, 0.3018, 0.3212], ["S", "4a", 0, 0.3421, 0.6829], ["S", "4a", 0, 0.4979, 0.9281]], "relaxed_in": "r²SCAN+rVV10", "starting_structure": "a calculated one from the Alexandria database"}, "ground_state": {"method": "r²SCAN+rVV10", "program": "dft", "energy_above_hull_meV_per_atom": 68, "magnetic_order": "ferrimagnetic"}, "notes_on_the_results": {"notes": ["The parameters are for atoms at rest. Velocities are for the γ ray of 77.3 keV. The splitting has the sign of eQVzz, for the ground level's tabulated quadrupole moment Q of +547 mb (Stone, IAEA, INDC(NDS)-0833, 2021).", "At Au the isomer shift comes out as −0.08 to +0.55 mm/s.", "At Au the calculation gives a contact hyperfine field of −5.6 to +11.8 T, counted as positive along the crystal's net spin moment.", "By Löwdin's projections in the DFT code, Au's d orbitals hold 9.58 electrons, and dxy + dx²−y² − (dxz + dyz)/2 − dz² is −0.09, with z along the axis of Vzz. These counts move charge from anions to cations, so they compare only between sites with like neighbours, and to about 0.03 electron. A positive imbalance makes Vzz more positive, but uneven p orbitals, which aren't counted, often outweigh it.", "The isomer shift is against a source in Pt, from the density at the nucleus by a straight line that is fitted to the measured shifts of 12 sites. It misses those by nearly a fifth of their range, so the shift isn't given as a value.", "The remaining notes are on the crystal's structure and ground state.", "A distortion to a lower symmetry strains the crystal by up to 0.3% and shifts atoms by up to 0.09 Å, which is averaged out in the structure that is given."]}, "run_times": {"this_property": ["r²SCAN+rVV10 single point with electric field gradients (36 atoms, 135 k-points, spin-polarised): 8.9 min on 16 vCPUs (Intel Xeon).", "r²SCAN+rVV10 single point with electric field gradients on a coarser k-mesh as a check (36 atoms, 80 k-points, spin-polarised): 12 min on 16 vCPUs (Intel Xeon).", "r²SCAN+rVV10 single point (36 atoms, 96 k-points, spin-polarised): 17 min on 32 vCPUs (Intel Xeon).", "Together these used 15 vCPU-hours."]}}